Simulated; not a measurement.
{"formula": "La4GeTe3", "space_group": "Cmmm", "property": "optical response and colour of a metal", "method": {"name": "r²SCAN+rVV10", "program": "dft", "known_error": "In our tests on 21 metals, its reflectance near 633 nm missed the measured one by 4 percentage points in the median, but by 19 to 28 in copper, TiN and AuAl₂, and in an earlier test by 38 in VN."}, "notes": ["The spectrum is that of independent particles, without local fields or spin–orbit coupling. The free electrons' damping isn't calculated, but taken as 0.1 eV. The transitions between bands are smeared by 0.1 eV, and their lifetimes, which would smooth peaks and dips, are left out.", "A reflectance is a flat surface's at normal incidence, and the colour is that of its mirror reflection in daylight. They and ε are means over polarisations. The film is free-standing and has that mean ε, and the sunlight is AM1.5G. The sphere is far smaller than the wavelength, and a value for a range is a mean over photon energy.", "r²SCAN+rVV10 misplaces the f levels of La, so the transitions from or to them are unreliable.", "The lowest plasmon is taken as the first energy at which ε₁ rises through zero with an ε₂ under 2, or under 5 if that zero is sharp. The strongest peak of energy loss can lie far higher."], "values": {"unscreened_plasma_energy_of_free_electrons_eV": 3.18, "polarisation_of_plasmon_and_onset": "none, as they are those of the mean ε", "lowest_plasmon_eV": 1.16, "interband_onset_eV": null, "width_of_clear_window_above_plasmon_eV": 0.0, "reflectance_percent": {"450 nm": 26, "550 nm": 27, "633 nm": 28, "650 nm": 28}, "permittivity_at_633_nm": {"ε1": 4.4, "ε2": 6.4}, "interband_ε2": {"0.5 eV": 11, "0.75 eV": 5.9, "1 eV": 2.5, "1.25 eV": 2.6, "1.5 eV": 5.7, "2 eV": 6.1, "3 eV": 5.3, "5 eV": 9.2}, "colour_CIELAB": {"L*": 59, "a*": -1, "b*": 1, "C*": 1}, "sunlight_absorbed_by_an_opaque_piece_percent": 64, "daylight_through_a_10_nm_film_percent": 54, "width_of_hyperbolic_range_eV": 0.0, "absorption_of_a_small_sphere_in_water_um2_per_um3": {"400 to 700 nm": 14, "700 to 1350 nm": 14}, "mean_interband_ε2_from_800_to_2500_nm": 5.0}, "structure": {"cell": {"a": 9.153, "b": 12.848, "c": 4.512}, "sites": [["La", "4g", 0.2706, 0, 0], ["La", "4j", 0, 0.2621, 0.5], ["Ge", "2c", 0.5, 0, 0.5], ["Te", "2d", 0, 0, 0.5], ["Te", "4e", 0.25, 0.25, 0]], "relaxed_in": "r²SCAN+rVV10", "starting_structure": "a calculated one from the Open Quantum Materials Database"}, "ground_state": {"method": "r²SCAN+rVV10", "program": "dft", "energy_above_hull_meV_per_atom": 3, "magnetic_order": "none"}, "notes_on_the_results": {"notes": ["With the transitions between bands, the lowest plasmon lies at 1.16 eV, where the mean ε₁ rises through zero and ε₂, with the free electrons' part, is 2.8. With such a loss a zero counts only if its width is under a fifth of its energy, and this one's width is 0.20 eV, which depends on the assumed damping. By axis, the lowest plasmons are: 1.15 eV along a, 1.18 eV along b and none under 8 eV (a zero at 1.17 eV is too damped) along c.", "Up to 8 eV, the mean ε₂ of the transitions between bands has local peaks of 6.7 at 1.8 eV and 10 at 4.7 eV. It is already over 1 at 0.3 eV, the lowest energy that is looked at, so no onset is given. It is over 1 at the plasmon, so no clear window, in which it would stay under 1, opens there.", "At 633 nm, depending on the polarisation, it reflects 30% along a, 27% along b and 27% along c, a contrast of 3 points.", "Between 0.5 and 5 eV, a small sphere of it in water absorbs with its most prominent peak at 1.05 eV, where its cross-section for each volume is 36 μm² per μm³ and ε is −3.4 + 2.8i for the polarisation that absorbs most. By 5 eV that cross-section has risen further, to 47. The sphere's plasmon needs ε₁ near −3.5 and a small ε₂.", "From 5.64 eV to 5.89 eV, ε₁ is negative for one polarisation and positive for another, and that is the widest of several such stretches. But to count as hyperbolic it has to be larger in size than ε₂ in both, and no such range is 0.05 eV wide. Within that stretch it comes nearest at 5.73 eV, where ε is 0.64 + 8.1i along a, −0.18 + 8.3i along b and −0.70 + 8.9i along c."]}, "run_times": {"this_property": ["r²SCAN+rVV10 single point with independent-particle optics (8 atoms, 240 k-points, 119 empty bands): 91 min on 4 vCPUs (AMD EPYC)."]}}